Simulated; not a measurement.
{"formula": "Bi2(SeO3)3", "space_group": "P2_1/c", "property": "point defect", "of": {"defect": "interstitial O"}, "method": {"name": "r²SCAN supercell at one k-point, searched from several starting structures in PBEsol, corrected for its size, and set against HSE06's band edges", "program": "VASP 6.6.1, with our DFT code for the band edges and the permittivity, and pydefect 0.10.1 for the correction", "known_error": "This sort of defect wasn't checked systematically, but donors' levels deeper than 0.1 eV were 0.4 eV from measured ones on average, and anion vacancies' 0.6 eV; formation energies were 0.5 eV off for Schottky and Frenkel pairs, nearly all in halides, and a like calculation of neutral oxygen vacancies was 0.8 eV off."}, "notes": ["Charges from 0 to −2 were calculated, in a supercell of 112 atoms whose images lie 9.5 Å apart. There, at one mean-value k-point, away from Γ, VASP relaxed nine defect structures with PBEsol, and then, with r²SCAN, the best at each charge that the defect held. A relaxation stops, often at its first step in the second functional, once it is predicted to gain under 4 meV more in the first or 8 meV in the second, and that gain is counted. One that runs out of steps may have up to 50 meV left. The size correction (after Kumagai and Oba) uses a static permittivity of 15 to 26 by axis.", "Only its likeliest places were calculated, so a lower one may have been missed. Only the nearest neighbours are listed, so longer bonds may be left out. In such a compound of Bi, HSE06's gap may be too wide as well as too narrow, and the levels' depths err with it. The edges' error also passes into the formation energies of charged states, and of those with a shallow or localised carrier.", "The remaining notes are on the crystal's structure and ground state.", "With spin–orbit coupling a gap in r²SCAN is usually too narrow, so it needn't be nearer the real one than the gap without."], "caution": "Some of these results are doubtful; see the notes after them.", "values": {"host_band_gap_eV": 4.78, "stable_charges": [0, -2], "further_charges_may_be_stable": true, "transition_levels": [{"charges": "0/-2", "above_valence_band_eV": 2.68, "below_conduction_band_eV": 2.1}], "formation_energy_with_fermi_level_at_valence_band_top_eV": {"0": 1.28, "-1": 4.7, "-2": 6.65}, "formation_energy_with_fermi_level_in_mid_gap_eV": 1.28, "growth_for_these_energies": {"favours_the_defect": "most", "chemical_potentials_from_elements_at_0_K_eV": {"O": -1.1}, "in_equilibrium_with": ["O₂ gas at 1000 K and 1 bar"]}, "opposite_growth": {"chemical_potentials_from_elements_at_0_K_eV": {"O": -1.28}, "in_equilibrium_with": ["elemental Se", "solid Bi₂O₂(SeO₃) from the Materials Project"], "adds_to_formation_energy_eV": 0.18}}, "structure": {"cell": {"a": 13.543, "b": 4.735, "c": 15.402, "beta": 117.67}, "sites": [["Bi", "4e", 0.1534, 0.1377, 0.3439], ["Bi", "4e", 0.3313, 0.1332, 0.6887], ["Se", "4e", 0.0682, 0.7165, 0.1234], ["Se", "4e", 0.3293, 0.6224, 0.5185], ["Se", "4e", 0.4286, 0.5934, 0.8673], ["O", "4e", 0.0452, 0.6505, 0.7181], ["O", "4e", 0.057, 0.0506, 0.4326], ["O", "4e", 0.1567, 0.0551, 0.6827], ["O", "4e", 0.2131, 0.7039, 0.4109], ["O", "4e", 0.288, 0.6789, 0.6061], ["O", "4e", 0.2976, 0.0359, 0.293], ["O", "4e", 0.3179, 0.2377, 0.0102], ["O", "4e", 0.4127, 0.5573, 0.3395], ["O", "4e", 0.4892, 0.0337, 0.3003]], "relaxed_in": "r²SCAN", "starting_structure": "a measured one from the Crystallography Open Database"}, "ground_state": {"method": "r²SCAN", "program": "our DFT code", "energy_above_hull_meV_per_atom": 0, "magnetic_order": "none"}, "notes_on_the_results": {"notes": ["Aligned by the mean electrostatic potential, HSE06's valence-band top lies 0.52 eV below r²SCAN's, and its conduction-band bottom 0.30 eV above r²SCAN's, whose gap is 3.96 eV with the supercell's settings. These values leave out spin–orbit coupling, which narrows the ground state's gap by 0.72 eV. Unless it is said below, a deep level stays put while those edges move, so its depth changes by that edge's shift.", "The level (0/−2) takes more than one electron at once (negative U), and there the charge −1 lies 0.74 eV higher.", "At a charge of −2, it has 1 Se at 1.77 Å and 1 Bi at 2.35 Å, and one O atom has moved 1.1 Å away from it. At a charge of 0, it has 1 Se at 1.61 Å.", "From its element at 0 K, whatever else that would form, it costs 1.10 eV less.", "No run was made at a positive charge, since the search stops where PBEsol shows no level of the defect's own for more holes, so such a state isn't ruled out. Not every starting structure settled in the search for a distortion that traps a hole at a charge of −2, so a lower state at a charge of −1 may have been missed.", "These further numbers aren't settled. At a charge of −1 the search for a trapped hole found one that is bound by 2.16 eV, but without the hole that structure relaxes in PBEsol to 0.14 eV below the counted one at −2. The distortion that traps the hole costs 1.33 eV, so that its light would peak at 1.29 eV.", "O₂ is taken as no richer than at 1000 K and 1 bar, and all else is at 0 K. With the Fermi level less than 1.46 eV below the conduction-band bottom its energy is below zero, so it would form until it had pushed the Fermi level back.", "The remaining notes are on the crystal's structure and ground state.", "The ground state's band edges weren't searched for again with spin–orbit coupling, so its gap with that may be too wide.", "Without spin–orbit coupling, a wide gap in r²SCAN of an oxide of Bi is typically within about 10% of the measured edge of absorption."]}, "run_times": {"this_property": ["Our DFT code, HSE06 single point with band energies (56 atoms, 8 k-points, bands at 5 k-points): 7.0 min on 32 vCPUs (AMD EPYC).", "Our DFT code, r²SCAN single point with band energies (56 atoms, 30 k-points, bands at 4 k-points): 17 s on 16 vCPUs (AMD EPYC).", "Our DFT code, r²SCAN DFPT Γ-point phonons, permittivity and Born charges with their ground state (56 atoms, 15 k-points, further k-points of its own for the field's response): 7.0 min on 16 vCPUs (AMD EPYC).", "pydefect, finite-size charge corrections, 16 runs: 2 to 9 s each on 4 vCPUs (AMD EPYC), summing to 59 s.", "Its runs, timed or not, include those on the perfect crystal, and any on an element, but not those behind its hull of competing phases."]}}